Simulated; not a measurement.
{"formula": "Sr2Pt2O7", "space_group": "Fd-3m", "property": "magnetic moments under pressure", "method": {"name": "r²SCAN, from cells of slightly less and more volume with the shape and atoms relaxed, at 0 K", "program": "dft", "known_error": "In our tests of r²SCAN on three strongly magnetic metals, the net moment's fall with pressure was within 12% of the measured one in two of them, but three times too small in YFe₂, and in 29 crystals whose d ln m/d ln V was 1 or more, another meta-GGA found no magnetic order in half, and typically differed by a factor of two in the rest."}, "notes": ["The values leave out spin–orbit coupling.", "The remaining notes are on the crystal's structure and ground state.", "Without a U, r²SCAN can turn an insulating oxide or halide with moments into a metal.", "r²SCAN can give a metal moments that are too large, or that the real one lacks, and can choose the wrong order."], "caution": "The crystal's structure or ground state is in some doubt; see the notes after the results.", "values": {"log_moment_slope_with_log_volume": 0.07, "hydrostatic_bulk_modulus_GPa": 157}, "structure": {"origin_choice": 2, "cell": {"a": 10.481}, "sites": [["Sr", "16c", 0, 0, 0], ["Pt", "16d", 0.5, 0.5, 0.5], ["O", "8a", 0.125, 0.125, 0.125], ["O", "48f", 0.4268, 0.125, 0.125]], "relaxed_in": "r²SCAN", "starting_structure": "a calculated one from the Alexandria database"}, "ground_state": {"method": "r²SCAN", "program": "dft", "energy_above_hull_meV_per_atom": 64, "magnetic_order": "ferromagnetic"}, "notes_on_the_results": {"notes": ["With 2% less and more volume (steps of 0.02 in ln V), and the shape and atoms relaxed, in the same magnetic order, the pressure changes by +3.29 and −3.01 GPa, which is a bulk modulus of 157 GPa.", "The integral of the spin density's size, which is 0.19 μB per atom, changes by −0.14% when squeezed and by +0.14% when stretched, so d ln m/d ln V is 0.07. The net moment doesn't change.", "The remaining notes are on the crystal's structure and ground state.", "A distortion to a lower symmetry shifts atoms by up to 0.08 Å, which is averaged out in the structure that is given.", "Spin–orbit coupling takes the ground state's density of states at the Fermi level from 0.22 to 0.45 per eV per atom."]}, "run_times": {"this_property": ["r²SCAN relaxation in a fixed cell, 5 runs (22 atoms, 7×7×7 k-mesh, spin-polarised): from 44 s (3 steps) to 2.1 min (4 steps) on 16 vCPUs (Intel Xeon), summing to 7.2 min."]}}